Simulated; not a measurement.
{"property": "capture of carriers at a defect's level", "host": "α-Al₂O₃", "formula": "Al2O3", "space_group": "R-3c", "defect": "Ge on a site of Al next to Ge on a site of Al", "symbol": "Ge_Al–Ge_Al", "level": "(-1/-2)", "series": ["Capture at the levels of Ge_Al–Ge_Al in α-Al₂O₃", "Capture at the (-1/-2) level of Ge_Al in α-Al₂O₃, alone and with a neighbouring defect"], "method": "Every value is calculated by DFT, and not measured, in our plane-wave PAW DFT code. Each is under its method's name: the screened hybrid HSE06; DD-r²SCAN, which is r²SCAN with a share of 1/ε∞ = 0.322 of unscreened exact exchange; the middle-range hybrid HISS; or plain r²SCAN, whose gap is too narrow. The cell has 190 sites, on r²SCAN's lattice, with one mean-value k-point and smooth cutoffs centred on 510 eV (HSE06 and HISS) and 540 eV (DD-r²SCAN and r²SCAN). Each charge's start came from a search of many sites, shapes and spins in r²SCAN and HSE06, on an earlier build. HSE06 relaxed those starts. To find two states that a downhill path joins, one charge's structure is then given the other charge and relaxed. Each method relaxed both states at those spins, and followed each along the line through the minima, with closed shells kept unpolarised. Lower electronic states were searched for at both minima's structures, and not at the other points. The points take a looser SCF tolerance than the default, which moved a test's energy by under 0.2 meV. Where the carrier leaves its orbital on the defect, the difference of the two curves is extended as a straight line. Levels have Kumagai and Oba's correction (Phys. Rev. B 89, 195205), and count from that method's own band edges. The ions beyond the cell are added, as a second vibration that a point charge displaces, to the relaxation energies, Huang–Rhys factors, light, barriers and cross-sections. Cross-sections follow Alkauskas, Yan and Van de Walle (Phys. Rev. B 90, 075202), on each method's anharmonic curves. All take HSE06's electron–phonon coupling with the bands within 26 meV of the edge, uncorrected for the cell's charge, and a point charge's Sommerfeld factor at HSE06's harmonic mean mass. That analysis is by our own code. There is no spin–orbit coupling, dispersion term, vibrational entropy or narrowing of the gap by vibrations.", "lab_check": {"result": "This kind missed most of the marks that were set before it was compared with measurements. Only its levels passed. The figures are HSE06's, mostly for Si, Ge and GaN, and no gate oxide or silicon nitride was checked.", "levels": "Passed in HSE06 and DD-r²SCAN, and missed in the other two. 55 of 57 were found, and missed by 0.13 eV on average (10% of the gap), and by up to 0.67. DD-r²SCAN's missed by 0.13, HISS's by 0.18 and r²SCAN's by 0.28. Differences within a host missed by 0.14 eV, which is 90% of their mean size, though those over 0.2 eV had the right sign in 93% of pairs. The only three in oxides (Ga₂O₃ and ZnO) were all about 0.4 eV too shallow (34 to 71% of their depth). HSE06's gaps of GaN and AlN are 8% too narrow, and the other hybrids' 5 to 16% too wide. Oxides' gaps may be further off.", "relaxation_energies": "Missed. 20 were too large by 0.17 eV on average (53% of the measured mean), as an offset and not a factor, and the other hybrids' were larger still. In GaN about 0.07 eV of that comes from how the measured ones are defined. Changes within a host were good to 28%, and those over 0.1 eV had the right sign in 96% of pairs. Ten phonon energies were 37% too low, largely as they leave out the ions beyond the cell.", "light": "Missed. All 16 energies were too low, by 0.45 eV on average (17%; DD-r²SCAN's missed by 12% and HISS's by 11%) and by up to 1.3 in ZnO, though changes over 0.2 eV within a host all had the right sign. Ten widths in GaN were within 11% on average, but their order was unreliable.", "cross_sections": "Missed badly. 30 of 44 got a value. The 16 that release under three times their relaxation energy were off by a median factor of 10, and by up to 10⁵. The other 14 were off by a median factor of about 6,000, and by up to 10¹⁰ or more, nearly all too low, as were all 7 at attractive centres.", "barriers": "Missed. The cross-sections' own had a value for only 11, which missed by 0.02 eV on average, or as much as their size. Of the 16 classical barriers on the curves, 8 were under 0.1 eV, and the rest were 0.12 to 2.3 eV. So a high barrier or a small cross-section here doesn't show that the real capture is slow."}, "known_error": "A random sample, of 69 levels of 25 defects, was repeated in HSE06 in a cell about twice as large, at one k-point. In gaps over 2 eV the levels moved by 0.3% of the gap on average, the relaxation energies by 1.5% of their mean and the barriers by 5% of theirs. In narrower gaps those were 1.3%, 7% and 27%, the last mostly in a few cases. Cross-sections typically moved under twofold, but at worst by over 10⁵ (in Ge). By the later, fuller set of those repeats, about one in nine distances between the minima, and one in seven Huang–Rhys factors, moved by 10% or more. Searching 26 crossings in all coordinates changed their barriers by about 20% of their mean, and lowered 5 by over 0.1 eV. In a small cell, VASP's HSE06 repeated 172 sums of the two relaxation energies to 0.3% of their mean in the wider gaps, and to 0.5% in the narrower. In one more it ended in another electronic state, and was 55% higher. A barrier that rests on an extended curve is rough. Searching 61 defects again, with three times the random moves, found a lower state at 7 of their 183 stable charges (4%).", "definitions": "Q is the mass-weighted distance along the straight line from the higher charge's minimum (x = 0) to the lower's (x = 1). A charge's relaxation energy is its energy at the other's structure above its own minimum. Its phonon energy is from the cell's curvature along Q about that minimum, and its Huang–Rhys factor counts the phonons in its relaxation. A barrier on the curves is the least classical energy at which the two states meet, with the carrier at its band's edge. Tunnelling or a crossing off the line can make a real activation energy far lower, and a repulsive centre's field adds to it. Marcus's is (released − λ)²/4λ, for the mean relaxation energy λ, where the two are within twofold. A capture is inverted if it releases more than the final charge's relaxation energy. Light's energies are vertical ones, between the level and that band's edge. They're given where they lie in the gap and both charges keep the carrier on the defect, and don't show that it glows. A width is at half height, for a Gaussian. It takes one vibration along the line for all those in the cell, and so is narrower than they would give wherever soft and stiff ones both take part. A cross-section is for direct capture by many phonons alone, into one final structure, and is the coefficient over √(3kT/m), with the density-of-states mass. It leaves out capture through excited or hydrogen-like states, other vibrations, Auger capture and light, so a real one can be far larger. The carrier is taken to be in its band, though many oxides trap holes by themselves. A host's atom between the sites, with an empty site beside it, has sometimes just swung aside by about 1 Å, with its bonds whole. A small v is a vacancy.", "notes_with_values_in_HSE06_unless_they_name_another_method": ["Some of these results are doubtful; see the notes after them."], "band_gap_eV": {"HSE06": 8.11, "DD-r²SCAN": 10.15, "HISS": 9.45, "r²SCAN": 7.15}, "level_above_valence_band_eV": {"HSE06": 5.61, "DD-r²SCAN": 6.81, "HISS": 6.27, "r²SCAN": 4.87}, "distance_between_the_minima_u½Å": {"HSE06": 2.24, "DD-r²SCAN": 2.67, "HISS": 2.42, "r²SCAN": 2.21}, "longest_move_of_an_atom_Å": {"HSE06": 0.17, "DD-r²SCAN": 0.18, "HISS": 0.17, "r²SCAN": 0.16}, "part_of_each_relaxation_energy_from_ions_beyond_the_cell_eV": 0.39, "states": [{"charge": -1, "net_spin_μB": 1, "structure_in_HSE06": "One Ge lies on a 6-fold site of Al, with 6 O at 2.04 to 2.31 Å. One Ge lies on a 6-fold site of Al, with 6 O at 1.90 to 2.14 Å. Those two atoms are 3.43 Å apart.", "relaxation_energy_eV": {"HSE06": 1.62, "DD-r²SCAN": 1.84, "HISS": 1.84, "r²SCAN": 1.45}, "phonon_energy_meV": {"HSE06": 49, "DD-r²SCAN": 44, "HISS": 48, "r²SCAN": 48}, "Huang_Rhys_factor": {"HSE06": 29.0, "DD-r²SCAN": 36.0, "HISS": 34.0, "r²SCAN": 25.0}}, {"charge": -2, "net_spin_μB": 0, "structure_in_HSE06": "One Ge lies 0.30 Å from a 6-fold site of Al, with 6 O at 2.01 to 2.35 Å. One Ge lies on a 6-fold site of Al, with 6 O at 2.06 to 2.30 Å. Those two atoms are 3.41 Å apart.", "relaxation_energy_eV": {"HSE06": 1.79, "DD-r²SCAN": 1.93, "HISS": 1.95, "r²SCAN": 1.72}, "phonon_energy_meV": {"HSE06": 47, "DD-r²SCAN": 41, "HISS": 46, "r²SCAN": 46}, "Huang_Rhys_factor": {"HSE06": 33.0, "DD-r²SCAN": 41.0, "HISS": 38.0, "r²SCAN": 32.0}}], "electron_capture": {"reaction": "Ge_Al–Ge_Al(-1) + e⁻ → Ge_Al–Ge_Al(-2)", "centre": "repulsive", "energy_released_eV": {"HSE06": 2.5, "DD-r²SCAN": 3.34, "HISS": 3.17, "r²SCAN": 2.28}, "barrier_on_the_curves_eV": {"HSE06": 0.08, "r²SCAN": 0.05}, "Marcus's_barrier_eV": {"HSE06": 0.09, "DD-r²SCAN": 0.28, "HISS": 0.21, "r²SCAN": 0.08}, "emitted_light_eV": {"HSE06": 0.72, "DD-r²SCAN": 1.41, "HISS": 1.22, "r²SCAN": 0.56}, "its_width_at_0_K_eV": {"DD-r²SCAN": 0.78, "HISS": 0.81}, "absorbed_light_that_frees_the_carrier_eV": {"HSE06": 4.12, "DD-r²SCAN": 5.17, "HISS": 5.01, "r²SCAN": 3.72}, "doubts_on_the_cross_section": "In HSE06 and r²SCAN the curves cross close to the minimum at which the coupling was taken, where a coupling that is linear in the move vanishes, so the cross-section may be off tenfold or more, mostly by being too small.", "direct_multiphonon_cross_section_at_300_K_cm²": {"HSE06": 1.3e-17, "DD-r²SCAN": 4.8e-19, "HISS": 1.9e-18, "r²SCAN": 1.8e-17}, "its_range_among_the_hybrids_in_decades": 1.4, "in_HSE06": {"coupling_eV_per_u½Å": 0.24, "coupling_taken_at": "Ge_Al–Ge_Al(-1)", "Sommerfeld_factor_at_300_K": 0.011, "coefficient_at_300_K_cm³_per_s": 2.4e-10, "cross_section_cm²": {"150 K": 2.4e-18, "450 K": 3.3e-17}, "its_activation_energy_near_300_K_eV": 0.06}}, "hole_capture": {"reaction": "Ge_Al–Ge_Al(-2) + h⁺ → Ge_Al–Ge_Al(-1)", "centre": "attractive", "energy_released_eV": {"HSE06": 5.61, "DD-r²SCAN": 6.81, "HISS": 6.27, "r²SCAN": 4.87}, "barrier_rests_on_an_extended_curve_in": "HSE06, DD-r²SCAN, HISS and r²SCAN", "barrier_on_the_curves_eV": {"DD-r²SCAN": "over 2.5", "HISS": "over 2.5", "r²SCAN": "over 2.5"}, "Marcus's_barrier_eV": {"HSE06": 2.24, "DD-r²SCAN": "over 2.5", "HISS": "over 2.5", "r²SCAN": 1.71}, "emitted_light_eV": {"HSE06": 3.99, "DD-r²SCAN": 4.98, "HISS": 4.44, "r²SCAN": 3.43}, "its_width_at_0_K_eV": {"DD-r²SCAN": 0.72, "HISS": 0.74, "r²SCAN": 0.58}, "absorbed_light_that_frees_the_carrier_eV": {"HSE06": 7.4, "DD-r²SCAN": 8.74, "HISS": 8.23, "r²SCAN": 6.59}, "doubts_on_the_cross_section": "In HSE06 the capture releases over three times its relaxation energy, where one vibration gives far too little, and other routes usually take over. An attractive centre often captures much faster through its hydrogen-like states.", "direct_multiphonon_cross_section_at_300_K_cm²": {"HSE06": "under 1e-24", "DD-r²SCAN": "under 1e-24", "HISS": "under 1e-24", "r²SCAN": "under 1e-24"}, "in_HSE06": {"coupling_eV_per_u½Å": 0.035, "coupling_taken_at": "Ge_Al–Ge_Al(-1)", "Sommerfeld_factor_at_300_K": 31.0}}, "agreement_between_methods": {"the_level_lies": {"in the gap's upper half": "HSE06, DD-r²SCAN, HISS and r²SCAN"}, "the_lower_barrier_on_the_curves_is": {"the electron's": "HSE06, DD-r²SCAN, HISS and r²SCAN"}, "the_electron's_capture_is": {"inverted": "HSE06, DD-r²SCAN, HISS and r²SCAN"}, "the_hole's_capture_is": {"inverted": "HSE06, DD-r²SCAN, HISS and r²SCAN"}, "range_of_λ_among_the_hybrids_as_percent_of_its_mean": 11}, "atoms_in_HSE06": {"orbital_that_takes_the_carrier": "By Löwdin's projections at x = 0.5 and one k-point, which can make like atoms differ, it has 44% on Ge2 (mostly s), 13% on O4 (mostly p), 11% on O5 (mostly p), 10% on O2 (mostly p) and 5% on O1 (mostly p), and 1% on the half of the atoms that is furthest from the defect.", "bonds_and_near_distances_that_change_most_Å_from_-1_to_-2": ["O1–Ge2 1.898 → 2.109", "O7–Ge2 2.109 → 2.286", "O8–Ge2 2.138 → 2.301", "O1–Ge1 2.155 → 2.012", "O9–Ge1 2.227 → 2.346", "O4–Ge2 2.043 → 2.146"], "columns": "atom | place at x = 0, in Å from the defect's middle | move to x = 1, in Å | moments at x = 0 and 1, in μB | Bader charges likewise", "nearest_atoms": ["Ge1 | 0.04 -1.40 -0.99 | -0.04 0.08 0.03 | 0.00 0.00 | 1.42 1.42", "Ge2 | -0.04 1.40 0.99 | 0.01 -0.03 0.15 | 0.37 0.00 | 1.95 1.42", "O1 | -0.92 0.43 -0.39 | -0.05 -0.06 -0.07 | 0.06 0.00 | -1.55 -1.57", "O2 | -1.82 1.27 1.82 | -0.16 -0.02 -0.01 | 0.11 0.00 | -1.61 -1.67", "O3 | -1.05 -3.02 -0.38 | -0.02 0.01 0.01 | 0.00 0.00 | -1.66 -1.67", "O4 | 0.86 3.06 1.78 | 0.07 0.13 0.00 | 0.15 0.00 | -1.61 -1.68", "O5 | 1.03 -0.17 1.73 | 0.10 -0.14 0.01 | 0.12 0.00 | -1.62 -1.67", "O6 | 2.01 -1.53 -0.38 | 0.05 0.00 -0.01 | 0.00 0.00 | -1.66 -1.68", "O7 | -0.68 2.79 -0.46 | -0.01 0.01 -0.06 | 0.04 0.00 | -1.64 -1.67", "O8 | 1.52 1.33 -0.47 | 0.04 -0.01 -0.04 | 0.05 0.00 | -1.65 -1.68", "O9 | 0.82 -2.68 -2.64 | 0.01 -0.01 -0.04 | 0.00 0.00 | -1.66 -1.68", "O10 | -1.51 -1.41 -2.67 | 0.01 0.00 0.02 | 0.00 0.00 | -1.67 -1.67", "O11 | 0.76 -0.01 -2.69 | -0.01 0.01 0.01 | 0.00 0.00 | -1.68 -1.67"]}, "curves_in_HSE06": {"columns": "x | Q in u½Å | the cell's energy in eV above its own minimum, of Ge_Al–Ge_Al(-1) | of Ge_Al–Ge_Al(-2). Brackets mark a point that the curve leaves out, as one charge's electrons are changing their state there or before it, and a dash one that wasn't obtained.", "points": ["-1.29 | -2.89 | 2.515 | –", "-0.95 | -2.12 | 1.399 | (4.662)", "-0.63 | -1.41 | 0.610 | (3.549)", "-0.32 | -0.71 | 0.150 | 2.407", "0.00 | 0.00 | 0.000 | 1.391", "0.25 | 0.56 | 0.088 | 0.777", "0.50 | 1.12 | 0.341 | 0.341", "0.75 | 1.68 | 0.746 | 0.084", "1.00 | 2.24 | (1.221) | 0.000", "1.32 | 2.95 | (1.543) | 0.134", "1.68 | 3.76 | – | 0.590", "2.06 | 4.61 | – | 1.388", "2.47 | 5.53 | – | 2.586"]}, "host_crystal": {"primitive_cell_Å": ["-4.7596 0.0000 0.0000", "2.3798 -4.1219 0.0000", "-2.3798 1.3740 4.3321"], "supercell_matrix": [[-2, -3, -1], [0, 2, -1], [3, 0, -1]], "nearest_image_Å": 12.7, "means_over_directions_in_r²SCAN": {"optical_permittivity": 3.1, "static_permittivity": 10.1, "mean_longitudinal_optical_phonon_meV": 108}, "masses_of_one_band_and_valley_in_HSE06": {"electron": {"density_of_states": 0.38, "harmonic_mean": 0.38}, "hole": {"density_of_states": 2.1, "harmonic_mean": 0.9}}}, "notes_on_the_results": {"notes_with_values_in_HSE06_unless_they_name_another_method": ["Ge_Al–Ge_Al(-1) is never the lowest charge (a negative U), by at least 0.44 eV: 0 and -2 are equal at 6.05 eV from the valence band's edge.", "In the search for starts this pair at -2 lay above its separated parts at every Fermi level, so there it isn't bound, and would last only while they can't move.", "In HSE06 the carrier changes its orbital on the defect between the minima. The curves keep to one orbital, so barriers beyond that change are less sure."]}, "run_times": ["HSE06 relaxation and search for lower electronic states in our DFT code, 3 runs (190 atoms): 23 to 53 s each on one H100.", "HSE06 in our DFT code: both charges' relaxations, the points of both curves, and the searches for lower electronic states (190 atoms): 145 s on one H100.", "HSE06 relaxation of the perfect supercell, and band edges in the primitive cell, in our DFT code (190 atoms): 22 s on one H200.", "HSE06 electron–phonon couplings with the band edges in our DFT code (190 atoms): 104 s on one H100.", "DD-r²SCAN in our DFT code: both charges' relaxations, the points of both curves, and the searches for lower electronic states (190 atoms): 182 s on one H100.", "DD-r²SCAN relaxation of the perfect supercell, and band edges in the primitive cell, in our DFT code (190 atoms): 14 s on one H200.", "HISS in our DFT code: both charges' relaxations, the points of both curves, and the searches for lower electronic states (190 atoms): 192 s on one H100.", "HISS relaxation of the perfect supercell, and band edges in the primitive cell, in our DFT code (190 atoms): 28 s on one H200.", "r²SCAN in our DFT code: both charges' relaxations, the points of both curves, and the searches for lower electronic states (190 atoms): 733 s on 32 vCPUs (AMD EPYC 9755).", "r²SCAN relaxation of the perfect supercell, and band edges in the primitive cell, in our DFT code (190 atoms): 12 s on 32 vCPUs (AMD EPYC)."]}